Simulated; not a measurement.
{"formula": "Cu6Sn5", "space_group": "C2/c", "property": "relaxed structure and ground state", "method": {"name": "BLYP", "program": "dft", "in_general": "The crystal is relaxed with density functional theory in a plane-wave PAW code, using BLYP, a GGA functional, with spin. DFT starts from a learned potential's guess (PET-MAD or PET-OMat) where that lies near the starting structure, and from the starting structure too where the guess goes far. A few collinear magnetic orders are tried wherever a moment survives, and the relaxation keeps the starting symmetry unless such an order lowers it. All this is at 0 K, for perfectly ordered crystals, without zero-point energy, spin–orbit coupling, a Hubbard U or long-range dispersion forces."}, "structure": {"cell": {"a": 11.413, "b": 7.582, "c": 10.25, "beta": 98.55}, "sites": [["Cu", "4a", 0, 0, 0], ["Cu", "4e", 0, 0.1657, 0.25], ["Cu", "8f", 0.1024, 0.4759, 0.2057], ["Cu", "8f", 0.1933, 0.0065, 0.8925], ["Sn", "4e", 0, 0.8037, 0.25], ["Sn", "8f", 0.1083, 0.3361, 0.4718], ["Sn", "8f", 0.212, 0.1564, 0.144]], "relaxed_in": "BLYP", "starting_structure": "a measured one from the Crystallography Open Database", "before_relaxation": {"space_group": "C2/c", "cell": {"a": 11.036, "b": 7.288, "c": 9.841, "beta": 98.81}, "sites": [["Cu", "4a", 0, 0, 0], ["Cu", "4e", 0, 0.1667, 0.25], ["Cu", "8f", 0.1, 0.4862, 0.2], ["Cu", "8f", 0.1959, 0.0069, 0.8917], ["Sn", "4e", 0, 0.8057, 0.25], ["Sn", "8f", 0.1083, 0.3472, 0.4666], ["Sn", "8f", 0.2116, 0.1667, 0.1442]]}}, "values": {"volume_Å3_per_atom": 19.93, "density_g_per_cm3": 7.38, "formation_energy_eV_per_atom": 0.089, "band_gap_eV": 0.0, "magnetic_order": "none"}, "measured": ["Measured at an unlisted temperature: a = 11.036 Å, b = 7.288 Å, c = 9.841 Å and β = 98.81° (Larsson et al., Acta Crystallographica B, 1994; COD 2101211). The relaxed volume is 12.1% larger. In the measured cell, the relaxed fractional coordinates put every atom within 0.10 Å of its measured place."], "notes_on_the_results": {"notes": ["Relaxed Cu₆Sn₅: space group C2/c, 22 atoms in the primitive cell, 19.93 Å³ per atom, 7.38 g/cm³", "Neighbours: Cu1 has 4 Cu (2 at 2.61 and 2 at 2.85 Å) and 6 Sn (2 at 2.87, 2 at 2.89 and 2 at 2.96 Å). Cu2 has 6 Cu (2 at 2.70, 2 at 2.78 and 2 at 2.85 Å) and 5 Sn (3 at 2.74 and 2 at 2.80 Å). Cu3 and Cu4 have 3 Cu at 2.61 to 2.78 Å and 6 Sn at 2.79 to 2.99 Å. Sn1 has 7 Cu at 2.74 to 2.96 Å and 4 Sn (2 at 3.44 and 2 at 3.49 Å). Sn2 has 7 Cu at 2.74 to 2.99 Å and 3 Sn (1 at 3.44, 1 at 3.46 and 1 at 3.50 Å). Sn3 has 7 Cu at 2.79 to 2.89 Å and 3 Sn (1 at 3.49 and 2 at 3.50 Å).", "Formation energy: 0.089 eV per atom, from fcc Cu (space group Fm-3m) and grey Sn (space group Fd-3m).", "Magnetism: no moments. No lower state came from starting with parallel spins.", "Band gap (BLYP): none, so it is a metal. The density of states at the Fermi level, averaged over about 0.1 eV, is 0.38 per eV per atom."]}, "run_times": {"this_calculation": ["The learned potential PET-MAD, first guess at the structure, which DFT may not use (22 atoms): 21 s on 4 vCPUs (Intel Xeon).", "BLYP single point, 2 runs (22 atoms): 59 s (30 k-points, spin-polarised) and 59 s (75 k-points, light settings) on 4 vCPUs (Intel Xeon).", "BLYP single point, 3 runs (22 atoms): from 16 s (75 k-points, spin-polarised, light settings) to 29 s (240 k-points) on 16 vCPUs (AMD EPYC), summing to 62 s.", "BLYP relaxation, 2 runs (22 atoms): 16 s (100 k-points, 6 steps) and 52 s (240 k-points, 4 steps) on 16 vCPUs (AMD EPYC).", "BLYP single point with band energies (22 atoms, 108 k-points, bands at 178 k-points): 31 s on 16 vCPUs (AMD EPYC).", "Together these used 52 vCPU-minutes."]}}